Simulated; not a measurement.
{"formula": "Na3CuF7", "space_group": "Cm", "property": "Bader charges", "method": {"name": "r²SCAN, with Bader's analysis of the density", "program": "our DFT code", "known_error": "In our tests on over 100 crystals, our DFT code's and VASP's mean charges of an element differed by 0.01 e in the median, and by about 0.3 e at most, in perchlorates, where our DFT code's match a calculation with all the electrons."}, "notes": ["Sites are numbered by element in the order of the structure's list, and are given only where an element's atoms differ by 0.05 e or more.", "A Bader charge is not an oxidation state: in a salt it's usually smaller, and in an alloy it also counts how the atoms share the space.", "Our own script averages the atoms' charges, and gives any maximum of the density on a bond between two like atoms of a non-metal or metalloid to those atoms.", "The remaining notes are on the crystal's structure and ground state.", "r²SCAN can choose the wrong magnetic order, or give one to a crystal that really has none."], "caution": "The crystal's structure or ground state is in some doubt; see the notes after the results.", "values": {"mean_charges_e": {"Na": 0.91, "Cu": 1.76, "F": -0.64}, "charges_of_unlike_sites_e": {"F1": -0.74, "F2": -0.74, "F3": -0.36, "F4": -0.66, "F5": -0.67}, "mean_basin_volumes_Å3": {"Na": 8.5, "Cu": 6.9, "F": 15.2}}, "structure": {"cell": {"a": 7.11, "b": 7.878, "c": 5.564, "beta": 117.31}, "sites": [["Na", "2a", 0, 0, 0], ["Na", "4b", 0.0006, 0.2872, 0.5286], ["Cu", "2a", 0.5021, 0, 0.0319], ["F", "2a", 0.3441, 0, 0.2273], ["F", "2a", 0.6573, 0, 0.8337], ["F", "2a", 0.9961, 0, 0.5604], ["F", "4b", 0.1717, 0.3275, 0.2646], ["F", "4b", 0.3314, 0.173, 0.7999]], "relaxed_in": "r²SCAN", "starting_structure": "a calculated one from the Alexandria database"}, "ground_state": {"method": "r²SCAN", "program": "our DFT code", "energy_above_hull_meV_per_atom": 73, "magnetic_order": "antiferromagnetic"}, "notes_on_the_results": {"notes": ["The remaining notes are on the crystal's structure and ground state.", "Without a U, the gap in r²SCAN of a compound with moments on an open d shell can be several times too narrow."]}, "run_times": {"this_property": ["Our DFT code, r²SCAN single point with Bader charges (22 atoms, 144 k-points, spin-polarised): 74 s on 16 vCPUs (Intel Xeon)."]}}